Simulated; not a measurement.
{"formula": "Zr6Bi2Sb", "space_group": "P-62m", "property": "orbital make-up of the electronic states", "method": {"name": "r²SCAN, with Löwdin's projections of the states", "program": "our DFT code", "known_error": "In our tests on 61 crystals, our DFT code and VASP agreed within 0.05 eV on a centre and 1 point on a share nine times in ten, but another choice of orbitals often changes a share by 10 to 60% of itself, and typically moves a centre by 0.1 eV, or by 0.3 for an early metal's d and 0.7 for a metal's p."}, "notes": ["Our DFT code projects the states on free atoms' orbitals, made orthogonal by Löwdin's method, and our own script averages over energy, so counts and shares are approximate.", "A shell's centre is the mean energy of the middle 80% of its filled states, over all its element's atoms, and its marks are the means around their 10% and 90% points. Its count includes its share of the bonds, so a formally empty shell has one too.", "Energies are from the Fermi level, and states are counted down to −17 eV. A shell may have gaps between its marks, so its centre is a mean and needn't be a level. Weight in a distant band can pull a mark far out, and the centre too.", "Densities of states are of both spins, and are converged to about 5%, except beside narrow peaks and in dips. Those at the Fermi level are averaged over about 0.1 eV, so beside a steep edge they take in its tail.", "The rest of the states lies in shells that aren't named, such as most elements' outer s, or in no orbital, as between the atoms. Most metals' empty p shells aren't projected on, so their neighbours' counts and shares take in part of that weight.", "These states are calculated without spin–orbit coupling, which would split Bi 6p and Sb 5p."], "values": {"filled_shells": {"Zr 4d": {"electrons_per_atom": 3.2, "centre_eV": -1.95, "lower_mark_eV": -5.2, "upper_mark_eV": -0.5}, "Bi 6s": {"electrons_per_atom": 1.6, "centre_eV": -12.07, "lower_mark_eV": -12.5, "upper_mark_eV": -10.9}, "Bi 6p": {"electrons_per_atom": 3.6, "centre_eV": -3.82, "lower_mark_eV": -5.2, "upper_mark_eV": -2.3}, "Sb 5s": {"electrons_per_atom": 1.4, "centre_eV": -10.76, "lower_mark_eV": -11.0, "upper_mark_eV": -9.5}, "Sb 5p": {"electrons_per_atom": 3.5, "centre_eV": -4.16, "lower_mark_eV": -5.4, "upper_mark_eV": -2.9}}, "states_at_the_fermi_level_per_eV_per_atom": 0.88, "mean_states_per_eV_per_atom_in_ranges_from_the_fermi_level": {"−1.5 to 0 eV": 0.83, "−0.3 to 0 eV": 0.52, "0 to 0.3 eV": 1.21, "0 to 1.5 eV": 0.85}, "shares_at_the_fermi_level_percent": {"Zr 4d": 89, "Bi 6p": 3, "Sb 5p": 1, "the rest": 7}, "states_at_the_fermi_level_per_eV_per_atom_of_its_element": {"Zr 4d": 1.17, "Bi 6s": 0.012, "Bi 6p": 0.11, "Sb 5s": 0.008, "Sb 5p": 0.1}}, "structure": {"cell": {"a": 7.818, "c": 4.013}, "sites": [["Zr", "3f", 0.2535, 0, 0], ["Zr", "3g", 0.6082, 0, 0.5], ["Bi", "2c", "1/3", "2/3", 0], ["Sb", "1b", 0, 0, 0.5]], "relaxed_in": "r²SCAN", "starting_structure": "a calculated one from the Alexandria database"}, "ground_state": {"method": "r²SCAN", "program": "our DFT code", "energy_above_hull_meV_per_atom": 33, "magnetic_order": "none"}, "notes_on_the_results": {"notes": ["Within 1.5 eV of the Fermi level the density of states, per eV and atom and averaged over about 0.1 eV, is highest (1.86) at the lower end of that range. Within 1.5 eV of the Fermi level it is lowest (0.31) at −0.40 eV."]}, "run_times": {"this_property": ["Our DFT code, r²SCAN single point with density of states (9 atoms, 324 k-points, 1,600-point k-mesh for the density of states): 28 s on 16 vCPUs (AMD EPYC)."]}}